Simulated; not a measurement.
{"formula": "Ba4PdSi3", "space_group": "Pmm2", "property": "relaxed structure and formation energy", "method": {"name": "r²SCAN", "program": "dft", "known_error": "On alloys and other crystals with few anions or none in our tests, it missed measured formation enthalpies by 0.05 eV per atom and volumes by 1.5% on average. Its competing phases and elements may have used any of our builds. Put on one zero, their energies agreed within 0.13 meV per atom in nine of ten, but about one magnetic run in fifty ended in another state."}, "notes": ["A learned potential took the relaxation's first steps, and DFT finished it. No distortion of lower symmetry was looked for, except any that an order of spins or orbitals brings, so the crystal may be unstable against one.", "The hull is built from a list of measured and predicted phases of these elements, in the same method. Most of those were relaxed by a learned potential and then loosely by DFT, which in a few left the potential's cell as it was.", "In our tests the cohesive energies of 22 transition metals missed by 0.4 eV per atom on average, and a compound carries its elements' errors in proportion.", "The states at the Fermi level are averaged over about 0.1 eV.", "A label such as Ba1 counts that element's sites, in the structure's order.", "The formation energy is relative to bcc Ba, fcc Pd (ferromagnetic in r²SCAN, unlike the real metal; the moments lower that metal by about 10 meV per Pd atom) and diamond Si.", "Our list of phases has no other structure of this formula, so none was compared."], "values": {"formation_energy_eV_per_atom": -0.527, "energy_above_hull_meV_per_atom": 77, "cohesive_energy_eV_per_atom": 3.81, "band_gap_eV": 0.0, "states_at_fermi_level_per_eV_per_atom": 0.44, "unenhanced_sommerfeld_coefficient_mJ_per_K2_per_mol_of_atoms": 1.05, "density_g_per_cm3": 4.81, "volume_Å3_per_atom": 31.96, "magnetic_order": "none", "dimensions_of_bonding": 3, "is_polar": true, "nearest_neighbours_Å": {"Pd–Si": 2.41, "Si–Si": 2.55, "Ba–Si": 3.34, "Ba–Pd": 3.36}, "neighbours": {"Ba1": "6 Si (2 at 3.45 and 4 at 3.47 Å), 1 Pd at 3.63 Å and 8 Ba (2 at 3.97, 4 at 4.17 and 2 at 4.31 Å)", "Ba2": "2 Pd at 3.36 Å, 5 Si (4 at 3.51 and 1 at 3.55 Å) and 8 Ba (2 at 3.95, 4 at 4.19 and 2 at 4.31 Å)", "Ba3": "7 Si (2 at 3.45, 4 at 3.47 and 1 at 3.69 Å) and 8 Ba (2 at 3.97, 4 at 4.19 and 2 at 4.31 Å)", "Ba4": "3 Si (2 at 3.34 and 1 at 3.52 Å), 4 Pd at 3.50 Å and 8 Ba (2 at 3.95, 4 at 4.17 and 2 at 4.31 Å)", "Pd": "2 Si at 2.41 Å (127° apart) and 7 Ba (2 at 3.36, 4 at 3.50 and 1 at 3.63 Å)", "Si1 and Si3": "2 Si at 2.55 Å (116° apart) and 7 Ba at 3.45 to 3.55 Å", "Si2": "2 Pd at 2.41 Å (127° apart) and 7 Ba (2 at 3.34, 4 at 3.51 and 1 at 3.69 Å)"}, "lowest_mixture_of_other_formulas": [{"formula": "Ba3Si2", "space_group": "P4_32_12", "share_of_atoms": 0.625, "formation_energy_eV_per_atom": -0.484, "structure_is_by_analogy": true}, {"formula": "BaPdSi", "space_group": "P2_13", "share_of_atoms": 0.375, "formation_energy_eV_per_atom": -0.803, "structure_is_from": "the Materials Project"}], "energy_above_that_mixture_meV_per_atom": 77}, "structure": {"cell": {"a": 4.311, "b": 5.056, "c": 11.732}, "sites": [["Ba", "1a", 0, 0, 0], ["Ba", "1b", 0, 0.5, 0.498], ["Ba", "1c", 0.5, 0, 0.7159], ["Ba", "1d", 0.5, 0.5, 0.2156], ["Pd", "1a", 0, 0, 0.3096], ["Si", "1b", 0, 0.5, 0.8002], ["Si", "1c", 0.5, 0, 0.4013], ["Si", "1d", 0.5, 0.5, 0.9158]], "relaxed_in": "r²SCAN", "before_relaxation": {"source": "a calculated one from the Alexandria database", "space_group": "Pmm2", "cell": {"a": 4.354, "b": 5.044, "c": 11.815}, "sites": [["Ba", "1a", 0, 0, 0], ["Ba", "1b", 0, 0.5, 0.4994], ["Ba", "1c", 0.5, 0, 0.7163], ["Ba", "1d", 0.5, 0.5, 0.2162], ["Pd", "1a", 0, 0, 0.312], ["Si", "1b", 0, 0.5, 0.801], ["Si", "1c", 0.5, 0, 0.4016], ["Si", "1d", 0.5, 0.5, 0.9164]]}}, "notes_on_the_results": {"notes": ["No moments survive from a start with parallel spins."]}, "run_times": {"relaxation_and_ground_state": ["The learned potential PET-MAD, first guess at the structure, which DFT may not use (8 atoms): 10 s on 4 vCPUs (Intel Xeon).", "r²SCAN single point, 4 runs (8 atoms): from 14 s (40 k-points, spin-polarised) to 25 s (120 k-points, spin-polarised, light settings) on 4 vCPUs (AMD EPYC), summing to 74 s.", "r²SCAN relaxation (8 atoms, 168 k-points, 5 steps): 12 s on 16 vCPUs (AMD EPYC).", "r²SCAN single point with band energies (8 atoms, 168 k-points, bands at 177 k-points): 13 s on 16 vCPUs (AMD EPYC).", "Together these used 12 vCPU-minutes."]}}